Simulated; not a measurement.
{"formula": "Cs2MnGeBr6", "space_group": "Fm-3m", "property": "effective masses", "method": {"name": "r²SCAN+U+rVV10 without spin–orbit coupling or phonons, as the bare bands' conductivity masses, averaged over each edge's carriers at 300 K", "program": "The DFT code and BoltzTraP2 26.3.1", "known_error": "We have no test on magnets, whose masses depend strongly on the functional and the U."}, "notes": ["The distance to the next band is the least at one k-point, among the states within 0.1 eV of the edge.", "The masses are averaged over magnetic domains.", "The moments are held in their order, which a real crystal may have lost at 300 K. Another order, even of nearly the same energy, can halve or double a heavy mass.", "These masses can depend strongly on the U, and with the same U two codes differed by a quarter in one of our tests. Real carriers in such a crystal may hop as small polarons, which are left out.", "The remaining notes are on the crystal's structure and ground state.", "In our tests on five chlorides and bromides, the gap in r²SCAN with a U was up to 1.5 eV too narrow.", "r²SCAN+U+rVV10 can choose the wrong magnetic order, or give one to a crystal that really has none."], "structure": {"cell": {"a": 10.88}, "sites": [["Cs", "8c", 0.25, 0.25, 0.25], ["Mn", "4a", 0, 0, 0], ["Ge", "4b", 0.5, 0.5, 0.5], ["Br", "24e", 0.2458, 0, 0]], "relaxed_in": "r²SCAN+U+rVV10 (U = 1.7 eV on Mn)", "starting_structure": "a calculated one from the Alexandria database"}, "values": {"electron_mass_mₑ": 0.36, "electron_density_of_states_mass_mₑ": 0.84, "effective_density_of_conduction_states_at_300_K_per_cm3": 1.9e+19, "distance_to_the_next_conduction_band_of_its_spin_eV": 0.67, "hole_mass_mₑ": 1.3, "hole_density_of_states_mass_mₑ": 2.5, "effective_density_of_valence_states_at_300_K_per_cm3": 1e+20, "distance_to_the_next_valence_band_of_its_spin_eV": 0.33}, "ground_state": {"method": "r²SCAN+U+rVV10", "program": "dft", "energy_above_hull_meV_per_atom": 26, "magnetic_order": "antiferromagnetic"}, "notes_on_the_results": {"notes": ["The magnetic cell is twice as large as the crystal's primitive cell. That folds the bands, so the next band can be the same one, brought from another wavevector."]}, "run_times": {"this_property": ["r²SCAN+U+rVV10 single point with band energies, 6 runs (20 atoms, 64 k-points, spin-polarised): from 23 s (bands at 16 k-points) to 2.8 min (bands at 320 k-points) on 16 vCPUs (Intel Xeon), summing to 9.2 min.", "BoltzTraP2, band interpolation and Boltzmann transport (20 atoms, 6 bands, 451 irreducible k-points): 7 s on 4 vCPUs (Intel Xeon).", "Together these used 2.5 vCPU-hours."]}}